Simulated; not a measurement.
{"formula": "RbAuC2", "space_group": "P4/mmm", "property": "Mössbauer parameters", "of": {"nucleus": "197Au"}, "method": {"name": "r²SCAN", "program": "dft", "known_error": "Those of linear gold(I) were 11 to 38% too small, and those of square-planar gold(III) up to 1.9 mm/s off, most of all where the measured one is near zero."}, "notes": ["Spin–orbit coupling is left out, which can move the gradients at and beside Au. In our tests it moved some heavy elements' by next to nothing, and Bi's in Bi₂Se₃ by over half.", "The line was fitted to shifts from −1.47 to +2.45 mm/s, so one outside that range may be further off.", "The remaining notes are on the crystal's structure and ground state.", "In an intermetallic compound, boride, carbide or silicide of a transition metal, the gap in r²SCAN can be too wide as well as too narrow.", "With spin–orbit coupling a gap in r²SCAN is usually too narrow, so it needn't be nearer the real one than the gap without."], "values": {"sites": {"Au": {"isomer_shift_mm_per_s": null, "quadrupole_splitting_mm_per_s": -10.74, "Vzz_1e21_V_per_m2": -101, "asymmetry": 0, "Vzz_axis": "along c (towards a neighbouring C)"}}}, "structure": {"cell": {"a": 4.493, "c": 5.191}, "sites": [["Rb", "1a", 0, 0, 0], ["Au", "1d", 0.5, 0.5, 0.5], ["C", "2h", 0.5, 0.5, 0.1194]], "relaxed_in": "r²SCAN", "starting_structure": "a calculated one from the Materials Project"}, "ground_state": {"method": "r²SCAN", "program": "dft", "energy_above_hull_meV_per_atom": 309, "magnetic_order": "none"}, "notes_on_the_results": {"notes": ["The parameters are for atoms at rest. Velocities are for the γ ray of 77.3 keV. The splitting has the sign of eQVzz, for the ground level's tabulated quadrupole moment Q of +547 mb (Stone, IAEA, INDC(NDS)-0833, 2021).", "At Au the isomer shift comes out as +5.04 mm/s.", "By Löwdin's projections in the DFT code, Au's d orbitals hold 9.52 electrons, and dxy + dx²−y² − (dxz + dyz)/2 − dz² is +0.39, with z along the axis of Vzz. These counts move charge from anions to cations, so they compare only between sites with like neighbours, and to about 0.03 electron. A positive imbalance makes Vzz more positive, but uneven p orbitals, which aren't counted, often outweigh it.", "The isomer shift is against a source in Pt, from the density at the nucleus by a straight line that is fitted to the measured shifts of 12 sites. It misses those by nearly a fifth of their range, so the shift isn't given as a value."]}, "run_times": {"this_property": ["r²SCAN single point with electric field gradients (4 atoms, 360 k-points): 11 s on 4 vCPUs (Intel Xeon).", "r²SCAN single point (4 atoms, 360 k-points): 6 s on 4 vCPUs (AMD EPYC).", "Together these used 68 vCPU-seconds."]}}